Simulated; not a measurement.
{"material": "amorphous LaYO₃ on GaN", "family": "amorphous insulators on GaN and silicon carbide", "design": {"channel": "GaN", "host": "Y", "guest": "La", "share": 0.5, "nitrogen": 0}, "what": "one periodic stack of amorphous LaYO₃ and GaN(0001), with two interfaces", "formula": "Ga120La20Y20H18N120O69", "method": "Quenched from the melt with the learned potential PET-MAD, and partly relaxed in r²SCAN with the channel's inner planes held. The barriers use this stack's line-up, HSE06 edges for the channel, and dielectric-dependent PBE0 edges for the vibrating glass. The channel is two mirrored halves, whose backs are capped with hydrogen and face each other across a gap.", "check_against_measurements": {"summary": "Barriers for holes were compared with 18 photoemission values from three groups, mostly of simple oxides on GaN. A change of insulator within one group's values was 0.63 eV off, against 1.03 eV for predicting no change, but among the metal oxides alone it was hardly better than predicting no change. Barriers for electrons failed the same check (1.6 eV off, no better than no change), and oxynitrides, the interface's own dipole and the other properties are unchecked.", "properties": {"barrier for holes": {"bar": "missed, with an error in a change of 0.63 eV, where 0.5 was allowed and predicting no change gives 1.03", "least_change_taken_as_resolved": "0.65 eV"}}, "failed": {"barrier for electrons": "an error in a change of 1.63 eV, against a bar of 0.50 and 1.60 for predicting no change"}}, "caveats": ["The hybrid's gaps of these glasses can miss those of real films by about 2 eV either way. Silica's is 9.9 eV against a measured 8.9 (Afanas'ev and Stesmans, 2000), and MgO's barriers on GaN are 2.3 eV for holes and 0.1 for electrons, against a measured 1.2 and 2.8 (Supardan and colleagues, 2019)."], "caution": "Some of these results are doubtful; see the notes after them.", "against_photoemission": "This very pair wasn't compared. In the check's La₂O₃ on GaN, the barrier for holes is 0.97 eV below one group's measured value. This design may miss by another amount.", "quench_ps": 13.8, "barriers_ev": {"electrons": 1.736, "holes": 0.496}, "r2scan_gap_at_one_k_point_ev": 2.212, "largest_force_left_ev_angstrom": 0.373, "structure_from_learned_potential": {"lattice_angstrom": [[9.567, 5.524, 0.0], [-9.567, 5.524, 0.0], [0.0, 0.0, 47.46]], "sites_fractional": [["Ga", 0.9955, 0.5025, 0.5917], ["Ga", 0.1663, 0.8312, 0.5945], ["Ga", 0.9959, 0.9946, 0.5937], ["Ga", 0.1657, 0.3302, 0.5839], ["Ga", 0.329, 0.6592, 0.5896], ["Ga", 0.3334, 0.1632, 0.5946], ["Ga", 0.5036, 0.4957, 0.5911], ["Ga", 0.6723, 0.8303, 0.5911], ["Ga", 0.5016, 0.9898, 0.5968], ["Ga", 0.6594, 0.3222, 0.5932], ["Ga", 0.8302, 0.661, 0.5792], ["Ga", 0.834, 0.1659, 0.5919], ["N", 0.1642, 0.6662, 0.5779], ["N", 0.3347, 0.9959, 0.5807], ["N", 0.164, 0.1604, 0.5788], ["N", 0.3356, 0.4947, 0.5766], ["N", 0.5006, 0.826, 0.5786], ["N", 0.4967, 0.3266, 0.5782], ["N", 0.6638, 0.6627, 0.5753], ["N", 0.8356, 0.0001, 0.5778], ["N", 0.6635, 0.1582, 0.579], ["N", 0.8254, 0.49, 0.5765], ["N", 0.0005, 0.8308, 0.5778], ["N", 0.0004, 0.3367, 0.5779], ["Ga", 0.1663, 0.6675, 0.5368], ["Ga", 0.3349, 0.9996, 0.5384], ["Ga", 0.1671, 0.164, 0.5364], ["Ga", 0.3352, 0.5009, 0.5354], ["Ga", 0.5005, 0.8341, 0.5372], ["Ga", 0.4996, 0.3318, 0.5372], ["Ga", 0.6632, 0.6667, 0.5345], ["Ga", 0.8339, 0.0003, 0.5369], ["Ga", 0.6651, 0.1643, 0.5377], ["Ga", 0.8319, 0.4948, 0.5351], ["Ga", 0.0041, 0.8368, 0.5358], ["Ga", 0.9982, 0.3334, 0.5359], ["N", 0.0, 0.5, 0.523], ["N", 0.1667, 0.8333, 0.523], ["N", 0.0, 0.0, 0.523], ["N", 0.1667, 0.3333, 0.523], ["N", 0.3333, 0.6667, 0.523], ["N", 0.3333, 0.1667, 0.523], ["N", 0.5, 0.5, 0.523], ["N", 0.6667, 0.8333, 0.523], ["N", 0.5, 0.0, 0.523], ["N", 0.6667, 0.3333, 0.523], ["N", 0.8333, 0.6667, 0.523], ["N", 0.8333, 0.1667, 0.523], ["Ga", 0.0, 0.5, 0.4817], ["Ga", 0.1667, 0.8333, 0.4817], ["Ga", 0.0, 0.0, 0.4817], ["Ga", 0.1667, 0.3333, 0.4817], ["Ga", 0.3333, 0.6667, 0.4817], ["Ga", 0.3333, 0.1667, 0.4817], ["Ga", 0.5, 0.5, 0.4817], ["Ga", 0.6667, 0.8333, 0.4817], ["Ga", 0.5, 0.0, 0.4817], ["Ga", 0.6667, 0.3333, 0.4817], ["Ga", 0.8333, 0.6667, 0.4817], ["Ga", 0.8333, 0.1667, 0.4817], ["N", 0.1667, 0.6667, 0.4683], ["N", 0.3333, 1.0, 0.4683], ["N", 0.1667, 0.1667, 0.4683], ["N", 0.3333, 0.5, 0.4683], ["N", 0.5, 0.8333, 0.4683], ["N", 0.5, 0.3333, 0.4683], ["N", 0.6667, 0.6667, 0.4683], ["N", 0.8333, 1.0, 0.4683], ["N", 0.6667, 0.1667, 0.4683], ["N", 0.8333, 0.5, 0.4683], ["N", 0.0, 0.8333, 0.4683], ["N", 1.0, 0.3333, 0.4683], ["Ga", 0.1667, 0.6667, 0.427], ["Ga", 0.3333, 1.0, 0.427], ["Ga", 0.1667, 0.1667, 0.427], ["Ga", 0.3333, 0.5, 0.427], ["Ga", 0.5, 0.8333, 0.427], ["Ga", 0.5, 0.3333, 0.427], ["Ga", 0.6667, 0.6667, 0.427], ["Ga", 0.8333, 1.0, 0.427], ["Ga", 0.6667, 0.1667, 0.427], ["Ga", 0.8333, 0.5, 0.427], ["Ga", 0.0, 0.8333, 0.427], ["Ga", 1.0, 0.3333, 0.427], ["N", 0.0, 0.5, 0.4135], ["N", 0.1667, 0.8333, 0.4135], ["N", 0.0, 0.0, 0.4135], ["N", 0.1667, 0.3333, 0.4135], ["N", 0.3333, 0.6667, 0.4135], ["N", 0.3333, 0.1667, 0.4135], ["N", 0.5, 0.5, 0.4135], ["N", 0.6667, 0.8333, 0.4135], ["N", 0.5, 0.0, 0.4135], ["N", 0.6667, 0.3333, 0.4135], ["N", 0.8333, 0.6667, 0.4135], ["N", 0.8333, 0.1667, 0.4135], ["Ga", 0.0, 0.5, 0.3723], ["Ga", 0.1667, 0.8333, 0.3723], ["Ga", 0.0, 0.0, 0.3723], ["Ga", 0.1667, 0.3333, 0.3723], ["Ga", 0.3333, 0.6667, 0.3723], ["Ga", 0.3333, 0.1667, 0.3723], ["Ga", 0.5, 0.5, 0.3723], ["Ga", 0.6667, 0.8333, 0.3723], ["Ga", 0.5, 0.0, 0.3723], ["Ga", 0.6667, 0.3333, 0.3723], ["Ga", 0.8333, 0.6667, 0.3723], ["Ga", 0.8333, 0.1667, 0.3723], ["N", 0.1667, 0.6667, 0.3588], ["N", 0.3333, 1.0, 0.3588], ["N", 0.1667, 0.1667, 0.3588], ["N", 0.3333, 0.5, 0.3588], ["N", 0.5, 0.8333, 0.3588], ["N", 0.5, 0.3333, 0.3588], ["N", 0.6667, 0.6667, 0.3588], ["N", 0.8333, 1.0, 0.3588], ["N", 0.6667, 0.1667, 0.3588], ["N", 0.8333, 0.5, 0.3588], ["N", 0.0, 0.8333, 0.3588], ["N", 1.0, 0.3333, 0.3588], ["H", 0.3333, 1.0, 0.3373], ["H", 0.1667, 0.1667, 0.3373], ["H", 0.3333, 0.5, 0.3373], ["H", 0.5, 0.8333, 0.3373], ["H", 0.6667, 0.6667, 0.3373], ["H", 0.6667, 0.1667, 0.3373], ["H", 0.8333, 0.5, 0.3373], ["H", 0.0, 0.8333, 0.3373], ["H", 1.0, 0.3333, 0.3373], ["Ga", 0.9993, 0.5059, 0.9998], ["Ga", 0.172, 0.8356, 0.9998], ["Ga", 0.9917, 0.9854, 0.9989], ["Ga", 0.1622, 0.335, 0.0009], ["Ga", 0.3344, 0.6702, 0.0103], ["Ga", 0.3356, 0.1656, 0.9996], ["Ga", 0.5008, 0.4973, 0.9985], ["Ga", 0.656, 0.8244, 0.9993], ["Ga", 0.5019, 0.0043, 0.0005], ["Ga", 0.6754, 0.3315, 0.999], ["Ga", 0.8283, 0.6637, 0.0004], ["Ga", 0.8332, 0.1609, 0.9993], ["N", 0.1662, 0.6677, 0.0149], ["N", 0.3345, 0.0019, 0.014], ["N", 0.1635, 0.1644, 0.0114], ["N", 0.3343, 0.5002, 0.0132], ["N", 0.5, 0.8376, 0.0153], ["N", 0.5033, 0.3323, 0.0121], ["N", 0.661, 0.6628, 0.0138], ["N", 0.828, 0.9906, 0.0126], ["N", 0.6705, 0.1656, 0.0141], ["N", 0.8326, 0.5005, 0.014], ["N", 0.0009, 0.827, 0.0136], ["N", 0.9966, 0.3349, 0.0131], ["Ga", 0.1637, 0.6668, 0.0562], ["Ga", 0.3336, 0.0003, 0.0549], ["Ga", 0.166, 0.1652, 0.0539], ["Ga", 0.334, 0.4976, 0.0558], ["Ga", 0.5033, 0.837, 0.0564], ["Ga", 0.5012, 0.3331, 0.054], ["Ga", 0.6662, 0.6663, 0.0547], ["Ga", 0.833, 0.999, 0.0541], ["Ga", 0.6678, 0.1673, 0.0547], ["Ga", 0.8327, 0.4999, 0.0548], ["Ga", 0.9999, 0.8325, 0.0546], ["Ga", 0.9986, 0.3334, 0.0545], ["N", 0.0, 0.5, 0.0682], ["N", 0.1667, 0.8333, 0.0682], ["N", 0.0, 0.0, 0.0682], ["N", 0.1667, 0.3333, 0.0682], ["N", 0.3333, 0.6667, 0.0682], ["N", 0.3333, 0.1667, 0.0682], ["N", 0.5, 0.5, 0.0682], ["N", 0.6667, 0.8333, 0.0682], ["N", 0.5, 0.0, 0.0682], ["N", 0.6667, 0.3333, 0.0682], ["N", 0.8333, 0.6667, 0.0682], ["N", 0.8333, 0.1667, 0.0682], ["Ga", 0.0, 0.5, 0.1094], ["Ga", 0.1667, 0.8333, 0.1094], ["Ga", 0.0, 0.0, 0.1094], ["Ga", 0.1667, 0.3333, 0.1094], ["Ga", 0.3333, 0.6667, 0.1094], ["Ga", 0.3333, 0.1667, 0.1094], ["Ga", 0.5, 0.5, 0.1094], ["Ga", 0.6667, 0.8333, 0.1094], ["Ga", 0.5, 0.0, 0.1094], ["Ga", 0.6667, 0.3333, 0.1094], ["Ga", 0.8333, 0.6667, 0.1094], ["Ga", 0.8333, 0.1667, 0.1094], ["N", 0.1667, 0.6667, 0.1229], ["N", 0.3333, 1.0, 0.1229], ["N", 0.1667, 0.1667, 0.1229], ["N", 0.3333, 0.5, 0.1229], ["N", 0.5, 0.8333, 0.1229], ["N", 0.5, 0.3333, 0.1229], ["N", 0.6667, 0.6667, 0.1229], ["N", 0.8333, 1.0, 0.1229], ["N", 0.6667, 0.1667, 0.1229], ["N", 0.8333, 0.5, 0.1229], ["N", 0.0, 0.8333, 0.1229], ["N", 1.0, 0.3333, 0.1229], ["Ga", 0.1667, 0.6667, 0.1642], ["Ga", 0.3333, 1.0, 0.1642], ["Ga", 0.1667, 0.1667, 0.1642], ["Ga", 0.3333, 0.5, 0.1642], ["Ga", 0.5, 0.8333, 0.1642], ["Ga", 0.5, 0.3333, 0.1642], ["Ga", 0.6667, 0.6667, 0.1642], ["Ga", 0.8333, 1.0, 0.1642], ["Ga", 0.6667, 0.1667, 0.1642], ["Ga", 0.8333, 0.5, 0.1642], ["Ga", 0.0, 0.8333, 0.1642], ["Ga", 1.0, 0.3333, 0.1642], ["N", 0.0, 0.5, 0.1777], ["N", 0.1667, 0.8333, 0.1777], ["N", 0.0, 0.0, 0.1777], ["N", 0.1667, 0.3333, 0.1777], ["N", 0.3333, 0.6667, 0.1777], ["N", 0.3333, 0.1667, 0.1777], ["N", 0.5, 0.5, 0.1777], ["N", 0.6667, 0.8333, 0.1777], ["N", 0.5, 0.0, 0.1777], ["N", 0.6667, 0.3333, 0.1777], ["N", 0.8333, 0.6667, 0.1777], ["N", 0.8333, 0.1667, 0.1777], ["Ga", 0.0, 0.5, 0.2189], ["Ga", 0.1667, 0.8333, 0.2189], ["Ga", 0.0, 0.0, 0.2189], ["Ga", 0.1667, 0.3333, 0.2189], ["Ga", 0.3333, 0.6667, 0.2189], ["Ga", 0.3333, 0.1667, 0.2189], ["Ga", 0.5, 0.5, 0.2189], ["Ga", 0.6667, 0.8333, 0.2189], ["Ga", 0.5, 0.0, 0.2189], ["Ga", 0.6667, 0.3333, 0.2189], ["Ga", 0.8333, 0.6667, 0.2189], ["Ga", 0.8333, 0.1667, 0.2189], ["N", 0.1667, 0.6667, 0.2324], ["N", 0.3333, 1.0, 0.2324], ["N", 0.1667, 0.1667, 0.2324], ["N", 0.3333, 0.5, 0.2324], ["N", 0.5, 0.8333, 0.2324], ["N", 0.5, 0.3333, 0.2324], ["N", 0.6667, 0.6667, 0.2324], ["N", 0.8333, 1.0, 0.2324], ["N", 0.6667, 0.1667, 0.2324], ["N", 0.8333, 0.5, 0.2324], ["N", 0.0, 0.8333, 0.2324], ["N", 1.0, 0.3333, 0.2324], ["H", 0.3333, 1.0, 0.2539], ["H", 0.1667, 0.1667, 0.2539], ["H", 0.3333, 0.5, 0.2539], ["H", 0.5, 0.8333, 0.2539], ["H", 0.6667, 0.6667, 0.2539], ["H", 0.6667, 0.1667, 0.2539], ["H", 0.8333, 0.5, 0.2539], ["H", 0.0, 0.8333, 0.2539], ["H", 1.0, 0.3333, 0.2539], ["La", 0.9643, 0.9337, 0.7226], ["O", 0.2052, 0.905, 0.8458], ["O", 0.5017, 0.931, 0.7303], ["O", 0.1203, 0.4276, 0.7989], ["O", 0.6806, 0.5088, 0.9102], ["O", 0.4818, 0.4868, 0.9592], ["O", 0.4311, 0.8225, 0.8423], ["Y", 0.221, 0.0909, 0.8683], ["Y", 0.8332, 0.3312, 0.6576], ["La", 0.5875, 0.0745, 0.86], ["La", 0.9335, 0.7525, 0.8465], ["O", 0.13, 0.1868, 0.9017], ["Y", 0.1676, 0.6434, 0.6546], ["O", 0.9204, 0.5742, 0.8119], ["O", 0.9851, 0.8066, 0.6848], ["O", 0.9971, 0.6163, 0.876], ["O", 0.31, 0.9681, 0.6926], ["Y", 0.5442, 0.3373, 0.9367], ["O", 0.7376, 0.8653, 0.7366], ["La", 0.7744, 0.4694, 0.7228], ["Y", 0.3719, 0.1353, 0.7253], ["O", 0.3544, 0.3325, 0.8566], ["O", 0.6547, 0.3114, 0.6314], ["O", 0.9344, 0.853, 0.8008], ["La", 0.498, 0.6938, 0.719], ["O", 0.998, 0.2086, 0.7366], ["O", 0.2232, 0.5616, 0.851], ["La", 0.5735, 0.7591, 0.8672], ["O", 0.3001, 0.6128, 0.6272], ["O", 0.0129, 0.5451, 0.962], ["O", 0.6943, 0.659, 0.8526], ["O", 0.7454, 0.1377, 0.6871], ["O", 0.3227, 0.1702, 0.633], ["O", 0.5898, 0.786, 0.9623], ["O", 0.7231, 0.3093, 0.8461], ["O", 0.9999, 0.9626, 0.9606], ["O", 0.7398, 0.9885, 0.8512], ["Y", 0.2225, 0.4005, 0.8779], ["Y", 0.7482, 0.0815, 0.7386], ["La", 0.24, 0.7734, 0.7273], ["O", 0.2463, 0.5243, 0.7338], ["O", 0.4597, 0.9023, 0.9048], ["Y", 0.9878, 0.7071, 0.7756], ["O", 0.1967, 0.1417, 0.8153], ["La", 0.6505, 0.2959, 0.7947], ["O", 0.3456, 0.7314, 0.6849], ["O", 0.0462, 0.445, 0.6783], ["O", 0.2825, 0.2084, 0.6945], ["O", 0.5698, 0.427, 0.8135], ["La", 0.9615, 0.0888, 0.8156], ["Y", 0.8981, 0.0691, 0.8848], ["O", 0.5334, 0.5196, 0.6289], ["Y", 0.1473, 0.1584, 0.9451], ["La", 0.5033, 0.3509, 0.6633], ["O", 0.9661, 0.525, 0.629], ["La", 0.9699, 0.4375, 0.8417], ["O", 0.4968, 0.1013, 0.818], ["O", 0.7697, 0.1553, 0.9039], ["O", 0.1995, 0.8378, 0.9616], ["O", 0.8082, 0.6696, 0.9622], ["Y", 0.656, 0.6704, 0.9324], ["O", 0.0113, 0.5858, 0.7408], ["O", 0.7873, 0.6444, 0.7539], ["La", 0.5951, 0.4198, 0.8633], ["O", 0.0032, 0.0728, 0.6846], ["Y", 0.358, 0.9972, 0.9314], ["O", 0.1662, 0.3526, 0.9618], ["Y", 0.0412, 0.4098, 0.7566], ["O", 0.4211, 0.2198, 0.7708], ["O", 0.4542, 0.1873, 0.9002], ["O", 0.9966, 0.9805, 0.8586], ["Y", 0.654, 0.982, 0.9353], ["O", 0.4545, 0.5287, 0.6853], ["La", 0.2817, 0.9982, 0.7979], ["O", 0.8637, 0.1852, 0.6299], ["O", 0.7042, 0.8125, 0.6286], ["O", 0.4394, 0.5789, 0.9057], ["O", 0.1371, 0.8156, 0.6336], ["O", 0.7027, 0.3309, 0.9607], ["Y", 0.4983, 0.6814, 0.6501], ["O", 0.512, 0.0123, 0.9624], ["La", 0.0031, 0.7329, 0.9352], ["Y", 0.5128, 0.9739, 0.6802], ["O", 0.7807, 0.0187, 0.784], ["O", 0.7939, 0.2968, 0.7552], ["O", 0.3408, 0.1666, 0.9595], ["O", 0.1694, 0.915, 0.9054], ["O", 0.2231, 0.7641, 0.7821], ["La", 0.874, 0.6931, 0.6464], ["O", 0.6283, 0.8446, 0.6812], ["O", 0.7351, 0.8659, 0.9077], ["O", 0.0137, 0.2578, 0.8566], ["O", 0.1564, 0.9295, 0.7475], ["O", 0.9886, 0.9691, 0.6317], ["Y", 0.3038, 0.6583, 0.8078], ["O", 0.5081, 0.9515, 0.6341], ["O", 0.1503, 0.4896, 0.913], ["O", 0.7763, 0.504, 0.6752], ["La", 0.3585, 0.366, 0.7999], ["Y", 0.3164, 0.5567, 0.942], ["La", 0.705, 0.7746, 0.7826], ["O", 0.5681, 0.2759, 0.707], ["La", 0.9145, 0.3485, 0.9338], ["O", 0.4637, 0.6248, 0.7906], ["Y", 0.8211, 0.0077, 0.657], ["La", 0.1571, 0.332, 0.6982], ["O", 0.8429, 0.1484, 0.9607], ["Y", 0.1674, 0.0148, 0.6623], ["La", 0.2429, 0.7588, 0.8755]]}, "structure_after_r2scan": {"lattice_angstrom": [[9.567, 5.524, 0.0], [-9.567, 5.524, 0.0], [0.0, 0.0, 47.46]], "sites_fractional": [["Ga", 0.9996, 0.506, 0.5917], ["Ga", 0.1687, 0.8344, 0.5947], ["Ga", 0.9985, 0.9981, 0.5939], ["Ga", 0.1667, 0.3322, 0.5847], ["Ga", 0.3311, 0.6616, 0.5904], ["Ga", 0.3364, 0.1672, 0.5944], ["Ga", 0.5049, 0.499, 0.5913], ["Ga", 0.6754, 0.8338, 0.5918], ["Ga", 0.5042, 0.9917, 0.5973], ["Ga", 0.6626, 0.325, 0.5927], ["Ga", 0.8318, 0.6624, 0.5806], ["Ga", 0.8371, 0.169, 0.5917], ["N", 0.1678, 0.67, 0.5779], ["N", 0.3375, 0.999, 0.5807], ["N", 0.1662, 0.1633, 0.5786], ["N", 0.3362, 0.4969, 0.5769], ["N", 0.5029, 0.8277, 0.5788], ["N", 0.4998, 0.3306, 0.578], ["N", 0.6667, 0.6659, 0.5756], ["N", 0.8381, 0.0027, 0.5778], ["N", 0.6655, 0.1597, 0.5789], ["N", 0.8288, 0.493, 0.5764], ["N", 0.0019, 0.8327, 0.5781], ["N", 0.0029, 0.34, 0.5774], ["Ga", 0.1669, 0.668, 0.5371], ["Ga", 0.3354, 0.0, 0.5388], ["Ga", 0.1672, 0.1645, 0.5368], ["Ga", 0.3351, 0.5011, 0.5358], ["Ga", 0.5009, 0.8342, 0.5377], ["Ga", 0.4998, 0.3324, 0.5373], ["Ga", 0.664, 0.667, 0.5351], ["Ga", 0.834, 0.0005, 0.5371], ["Ga", 0.6651, 0.1642, 0.5379], ["Ga", 0.8321, 0.4957, 0.5354], ["Ga", 0.0039, 0.8366, 0.5363], ["Ga", 0.9987, 0.3339, 0.5361], ["N", 0.0, 0.5, 0.523], ["N", 0.1667, 0.8333, 0.523], ["N", 0.0, 0.0, 0.523], ["N", 0.1667, 0.3333, 0.523], ["N", 0.3333, 0.6667, 0.523], ["N", 0.3333, 0.1667, 0.523], ["N", 0.5, 0.5, 0.523], ["N", 0.6667, 0.8333, 0.523], ["N", 0.5, 0.0, 0.523], ["N", 0.6667, 0.3333, 0.523], ["N", 0.8333, 0.6667, 0.523], ["N", 0.8333, 0.1667, 0.523], ["Ga", 0.0, 0.5, 0.4817], ["Ga", 0.1667, 0.8333, 0.4817], ["Ga", 0.0, 0.0, 0.4817], ["Ga", 0.1667, 0.3333, 0.4817], ["Ga", 0.3333, 0.6667, 0.4817], ["Ga", 0.3333, 0.1667, 0.4817], ["Ga", 0.5, 0.5, 0.4817], ["Ga", 0.6667, 0.8333, 0.4817], ["Ga", 0.5, 0.0, 0.4817], ["Ga", 0.6667, 0.3333, 0.4817], ["Ga", 0.8333, 0.6667, 0.4817], ["Ga", 0.8333, 0.1667, 0.4817], ["N", 0.1667, 0.6667, 0.4683], ["N", 0.3333, 1.0, 0.4683], ["N", 0.1667, 0.1667, 0.4683], ["N", 0.3333, 0.5, 0.4683], ["N", 0.5, 0.8333, 0.4683], ["N", 0.5, 0.3333, 0.4683], ["N", 0.6667, 0.6667, 0.4683], ["N", 0.8333, 1.0, 0.4683], ["N", 0.6667, 0.1667, 0.4683], ["N", 0.8333, 0.5, 0.4683], ["N", 0.0, 0.8333, 0.4683], ["N", 1.0, 0.3333, 0.4683], ["Ga", 0.1667, 0.6667, 0.427], ["Ga", 0.3333, 1.0, 0.427], ["Ga", 0.1667, 0.1667, 0.427], ["Ga", 0.3333, 0.5, 0.427], ["Ga", 0.5, 0.8333, 0.427], ["Ga", 0.5, 0.3333, 0.427], ["Ga", 0.6667, 0.6667, 0.427], ["Ga", 0.8333, 1.0, 0.427], ["Ga", 0.6667, 0.1667, 0.427], ["Ga", 0.8333, 0.5, 0.427], ["Ga", 0.0, 0.8333, 0.427], ["Ga", 1.0, 0.3333, 0.427], ["N", 0.0, 0.5, 0.4135], ["N", 0.1667, 0.8333, 0.4135], ["N", 0.0, 0.0, 0.4135], ["N", 0.1667, 0.3333, 0.4135], ["N", 0.3333, 0.6667, 0.4135], ["N", 0.3333, 0.1667, 0.4135], ["N", 0.5, 0.5, 0.4135], ["N", 0.6667, 0.8333, 0.4135], ["N", 0.5, 0.0, 0.4135], ["N", 0.6667, 0.3333, 0.4135], ["N", 0.8333, 0.6667, 0.4135], ["N", 0.8333, 0.1667, 0.4135], ["Ga", 0.0, 0.5, 0.3723], ["Ga", 0.1667, 0.8333, 0.3723], ["Ga", 0.0, 0.0, 0.3723], ["Ga", 0.1667, 0.3333, 0.3723], ["Ga", 0.3333, 0.6667, 0.3723], ["Ga", 0.3333, 0.1667, 0.3723], ["Ga", 0.5, 0.5, 0.3723], ["Ga", 0.6667, 0.8333, 0.3723], ["Ga", 0.5, 0.0, 0.3723], ["Ga", 0.6667, 0.3333, 0.3723], ["Ga", 0.8333, 0.6667, 0.3723], ["Ga", 0.8333, 0.1667, 0.3723], ["N", 0.1667, 0.6667, 0.3588], ["N", 0.3333, 1.0, 0.3588], ["N", 0.1667, 0.1667, 0.3588], ["N", 0.3333, 0.5, 0.3588], ["N", 0.5, 0.8333, 0.3588], ["N", 0.5, 0.3333, 0.3588], ["N", 0.6667, 0.6667, 0.3588], ["N", 0.8333, 1.0, 0.3588], ["N", 0.6667, 0.1667, 0.3588], ["N", 0.8333, 0.5, 0.3588], ["N", 0.0, 0.8333, 0.3588], ["N", 1.0, 0.3333, 0.3588], ["H", 0.3333, 1.0, 0.3373], ["H", 0.1667, 0.1667, 0.3373], ["H", 0.3333, 0.5, 0.3373], ["H", 0.5, 0.8333, 0.3373], ["H", 0.6667, 0.6667, 0.3373], ["H", 0.6667, 0.1667, 0.3373], ["H", 0.8333, 0.5, 0.3373], ["H", 0.0, 0.8333, 0.3373], ["H", 1.0, 0.3333, 0.3373], ["Ga", 0.0003, 0.5119, 0.0003], ["Ga", 0.1734, 0.839, 0.9991], ["Ga", 0.9923, 0.9897, 0.9991], ["Ga", 0.1626, 0.3364, 0.9992], ["Ga", 0.3356, 0.6729, 0.0097], ["Ga", 0.3375, 0.1714, 0.999], ["Ga", 0.5023, 0.502, 0.9975], ["Ga", 0.6581, 0.8304, 0.9987], ["Ga", 0.5024, 0.0077, 0.0004], ["Ga", 0.6756, 0.3349, 0.9982], ["Ga", 0.8287, 0.6668, 0.9992], ["Ga", 0.8325, 0.1626, 0.0001], ["N", 0.1689, 0.6724, 0.015], ["N", 0.3351, 0.006, 0.0138], ["N", 0.1645, 0.1676, 0.0116], ["N", 0.3344, 0.502, 0.0127], ["N", 0.5008, 0.8407, 0.015], ["N", 0.505, 0.3376, 0.012], ["N", 0.6621, 0.6673, 0.0132], ["N", 0.8287, 0.9935, 0.0133], ["N", 0.6706, 0.1695, 0.0141], ["N", 0.8321, 0.5038, 0.0139], ["N", 0.0015, 0.8292, 0.0132], ["N", 0.9983, 0.3387, 0.0127], ["Ga", 0.1642, 0.6675, 0.056], ["Ga", 0.3334, 0.0009, 0.0545], ["Ga", 0.1662, 0.1658, 0.0536], ["Ga", 0.3339, 0.4975, 0.0552], ["Ga", 0.5034, 0.8374, 0.056], ["Ga", 0.5015, 0.3339, 0.0536], ["Ga", 0.6664, 0.6668, 0.0541], ["Ga", 0.8329, 0.9989, 0.0543], ["Ga", 0.6677, 0.168, 0.0546], ["Ga", 0.8322, 0.5003, 0.0545], ["Ga", 0.9998, 0.8324, 0.0541], ["Ga", 0.9992, 0.3338, 0.0541], ["N", 0.0, 0.5, 0.0682], ["N", 0.1667, 0.8333, 0.0682], ["N", 0.0, 0.0, 0.0682], ["N", 0.1667, 0.3333, 0.0682], ["N", 0.3333, 0.6667, 0.0682], ["N", 0.3333, 0.1667, 0.0682], ["N", 0.5, 0.5, 0.0682], ["N", 0.6667, 0.8333, 0.0682], ["N", 0.5, 0.0, 0.0682], ["N", 0.6667, 0.3333, 0.0682], ["N", 0.8333, 0.6667, 0.0682], ["N", 0.8333, 0.1667, 0.0682], ["Ga", 0.0, 0.5, 0.1094], ["Ga", 0.1667, 0.8333, 0.1094], ["Ga", 0.0, 0.0, 0.1094], ["Ga", 0.1667, 0.3333, 0.1094], ["Ga", 0.3333, 0.6667, 0.1094], ["Ga", 0.3333, 0.1667, 0.1094], ["Ga", 0.5, 0.5, 0.1094], ["Ga", 0.6667, 0.8333, 0.1094], ["Ga", 0.5, 0.0, 0.1094], ["Ga", 0.6667, 0.3333, 0.1094], ["Ga", 0.8333, 0.6667, 0.1094], ["Ga", 0.8333, 0.1667, 0.1094], ["N", 0.1667, 0.6667, 0.1229], ["N", 0.3333, 1.0, 0.1229], ["N", 0.1667, 0.1667, 0.1229], ["N", 0.3333, 0.5, 0.1229], ["N", 0.5, 0.8333, 0.1229], ["N", 0.5, 0.3333, 0.1229], ["N", 0.6667, 0.6667, 0.1229], ["N", 0.8333, 1.0, 0.1229], ["N", 0.6667, 0.1667, 0.1229], ["N", 0.8333, 0.5, 0.1229], ["N", 0.0, 0.8333, 0.1229], ["N", 1.0, 0.3333, 0.1229], ["Ga", 0.1667, 0.6667, 0.1642], ["Ga", 0.3333, 1.0, 0.1642], ["Ga", 0.1667, 0.1667, 0.1642], ["Ga", 0.3333, 0.5, 0.1642], ["Ga", 0.5, 0.8333, 0.1642], ["Ga", 0.5, 0.3333, 0.1642], ["Ga", 0.6667, 0.6667, 0.1642], ["Ga", 0.8333, 1.0, 0.1642], ["Ga", 0.6667, 0.1667, 0.1642], ["Ga", 0.8333, 0.5, 0.1642], ["Ga", 0.0, 0.8333, 0.1642], ["Ga", 1.0, 0.3333, 0.1642], ["N", 0.0, 0.5, 0.1777], ["N", 0.1667, 0.8333, 0.1777], ["N", 0.0, 0.0, 0.1777], ["N", 0.1667, 0.3333, 0.1777], ["N", 0.3333, 0.6667, 0.1777], ["N", 0.3333, 0.1667, 0.1777], ["N", 0.5, 0.5, 0.1777], ["N", 0.6667, 0.8333, 0.1777], ["N", 0.5, 0.0, 0.1777], ["N", 0.6667, 0.3333, 0.1777], ["N", 0.8333, 0.6667, 0.1777], ["N", 0.8333, 0.1667, 0.1777], ["Ga", 0.0, 0.5, 0.2189], ["Ga", 0.1667, 0.8333, 0.2189], ["Ga", 0.0, 0.0, 0.2189], ["Ga", 0.1667, 0.3333, 0.2189], ["Ga", 0.3333, 0.6667, 0.2189], ["Ga", 0.3333, 0.1667, 0.2189], ["Ga", 0.5, 0.5, 0.2189], ["Ga", 0.6667, 0.8333, 0.2189], ["Ga", 0.5, 0.0, 0.2189], ["Ga", 0.6667, 0.3333, 0.2189], ["Ga", 0.8333, 0.6667, 0.2189], ["Ga", 0.8333, 0.1667, 0.2189], ["N", 0.1667, 0.6667, 0.2324], ["N", 0.3333, 1.0, 0.2324], ["N", 0.1667, 0.1667, 0.2324], ["N", 0.3333, 0.5, 0.2324], ["N", 0.5, 0.8333, 0.2324], ["N", 0.5, 0.3333, 0.2324], ["N", 0.6667, 0.6667, 0.2324], ["N", 0.8333, 1.0, 0.2324], ["N", 0.6667, 0.1667, 0.2324], ["N", 0.8333, 0.5, 0.2324], ["N", 0.0, 0.8333, 0.2324], ["N", 1.0, 0.3333, 0.2324], ["H", 0.3333, 1.0, 0.2539], ["H", 0.1667, 0.1667, 0.2539], ["H", 0.3333, 0.5, 0.2539], ["H", 0.5, 0.8333, 0.2539], ["H", 0.6667, 0.6667, 0.2539], ["H", 0.6667, 0.1667, 0.2539], ["H", 0.8333, 0.5, 0.2539], ["H", 0.0, 0.8333, 0.2539], ["H", 1.0, 0.3333, 0.2539], ["La", 0.9827, 0.9713, 0.7259], ["O", 0.2331, 0.9491, 0.8507], ["O", 0.5104, 0.9354, 0.7312], ["O", 0.1446, 0.4255, 0.7953], ["O", 0.6771, 0.5325, 0.9069], ["O", 0.4874, 0.501, 0.958], ["O", 0.4244, 0.8292, 0.8416], ["Y", 0.2309, 0.1216, 0.8738], ["Y", 0.8423, 0.3403, 0.6568], ["La", 0.5595, 0.0966, 0.8569], ["La", 0.9578, 0.7995, 0.8464], ["O", 0.12, 0.2194, 0.902], ["Y", 0.174, 0.6567, 0.6557], ["O", 0.9373, 0.589, 0.8187], ["O", 0.999, 0.8281, 0.6862], ["O", 0.0045, 0.6684, 0.8839], ["O", 0.3232, 0.9793, 0.6913], ["Y", 0.5556, 0.3587, 0.9345], ["O", 0.744, 0.8541, 0.7407], ["La", 0.7906, 0.4619, 0.7224], ["Y", 0.3917, 0.1524, 0.7233], ["O", 0.3452, 0.3444, 0.8593], ["O", 0.6633, 0.3185, 0.6305], ["O", 0.9652, 0.8559, 0.7982], ["La", 0.5101, 0.707, 0.7212], ["O", 0.9824, 0.1796, 0.743], ["O", 0.1969, 0.5784, 0.8503], ["La", 0.5867, 0.797, 0.8659], ["O", 0.304, 0.6209, 0.6281], ["O", 0.0178, 0.558, 0.963], ["O", 0.7142, 0.7136, 0.8438], ["O", 0.7574, 0.1468, 0.6823], ["O", 0.3303, 0.183, 0.6323], ["O", 0.5952, 0.8029, 0.9616], ["O", 0.6973, 0.3399, 0.8468], ["O", 0.9915, 0.9641, 0.9612], ["O", 0.7228, 0.025, 0.8538], ["Y", 0.2136, 0.4199, 0.8756], ["Y", 0.7402, 0.0653, 0.7491], ["La", 0.2471, 0.7987, 0.7271], ["O", 0.2595, 0.4841, 0.7355], ["O", 0.4622, 0.9245, 0.9043], ["Y", 0.9886, 0.6878, 0.7786], ["O", 0.2004, 0.1749, 0.8051], ["La", 0.6549, 0.3392, 0.7929], ["O", 0.3495, 0.7353, 0.6867], ["O", 0.0532, 0.4573, 0.6795], ["O", 0.3061, 0.226, 0.6923], ["O", 0.5608, 0.4699, 0.8099], ["La", 0.9828, 0.1386, 0.8124], ["Y", 0.8976, 0.1, 0.8827], ["O", 0.5337, 0.5296, 0.6287], ["Y", 0.145, 0.1461, 0.9421], ["La", 0.5191, 0.3639, 0.6624], ["O", 0.9775, 0.5337, 0.6287], ["La", 0.9386, 0.457, 0.8548], ["O", 0.5036, 0.1235, 0.8127], ["O", 0.7861, 0.1924, 0.9061], ["O", 0.2047, 0.847, 0.9609], ["O", 0.8048, 0.6695, 0.9611], ["Y", 0.6618, 0.6925, 0.9314], ["O", 0.0284, 0.5868, 0.7408], ["O", 0.7712, 0.5833, 0.7616], ["La", 0.584, 0.4642, 0.8592], ["O", 0.0249, 0.0992, 0.6849], ["Y", 0.363, 0.0156, 0.9325], ["O", 0.1675, 0.353, 0.9601], ["Y", 0.0482, 0.3995, 0.7548], ["O", 0.4406, 0.2506, 0.7659], ["O", 0.448, 0.2006, 0.9005], ["O", 0.0107, 0.0255, 0.8555], ["Y", 0.6595, 0.003, 0.9344], ["O", 0.4548, 0.536, 0.6852], ["La", 0.2806, 0.0239, 0.795], ["O", 0.8776, 0.1955, 0.629], ["O", 0.7122, 0.8231, 0.629], ["O", 0.4485, 0.6071, 0.904], ["O", 0.1444, 0.8258, 0.6335], ["O", 0.703, 0.3386, 0.96], ["Y", 0.5052, 0.6946, 0.6512], ["O", 0.5138, 0.0217, 0.9626], ["La", 0.0042, 0.7461, 0.9344], ["Y", 0.5309, 0.9906, 0.6811], ["O", 0.7748, 0.0005, 0.7898], ["O", 0.8019, 0.2956, 0.7581], ["O", 0.3489, 0.1833, 0.9595], ["O", 0.163, 0.9785, 0.9128], ["O", 0.2234, 0.7795, 0.7826], ["La", 0.8856, 0.7142, 0.6487], ["O", 0.6388, 0.8544, 0.6825], ["O", 0.7447, 0.8916, 0.9068], ["O", 0.0057, 0.2873, 0.8549], ["O", 0.1896, 0.9667, 0.7451], ["O", 0.9987, 0.9807, 0.6319], ["Y", 0.2964, 0.6675, 0.8074], ["O", 0.5128, 0.9529, 0.6344], ["O", 0.1579, 0.5157, 0.9119], ["O", 0.7844, 0.5173, 0.6752], ["La", 0.3525, 0.3934, 0.7864], ["Y", 0.3229, 0.5635, 0.9407], ["La", 0.706, 0.7509, 0.7886], ["O", 0.5884, 0.269, 0.7027], ["La", 0.9381, 0.3557, 0.9378], ["O", 0.4621, 0.6538, 0.7855], ["Y", 0.8345, 0.0225, 0.6582], ["La", 0.1947, 0.3621, 0.694], ["O", 0.841, 0.1457, 0.9621], ["Y", 0.1788, 0.0302, 0.663], ["La", 0.2526, 0.7749, 0.8764]]}, "definitions": "The barrier for holes is the channel's valence edge less the insulator's, and that for electrons is the insulator's conduction edge less the channel's. By our own rule, the glass's valence edge passes over one filled level for every 20 anions, which in oxides usually puts it 0.2 to 0.7 eV under the highest, and with nitrogen can put it further. Its conduction edge passes over up to as many empty levels that are spread over fewer than ten atoms.", "notes_on_the_results": {"known_limit": "Against 12 measured cases on GaN and SiC, ten of this method's conduction edges were within about 0.8 eV, as often high as low. MgO's was about 3 eV too low, and that of an oxide of Al and Ti 1.5 eV too high. So a change in the barrier for electrons between insulators was no better than predicting none. "}, "run_times": ["r²SCAN and HSE06 on the channel's crystal (4 atoms): 11 s on 16 vCPUs (Intel Xeon).", "melt, quench and vibrations of the glass with PET-MAD, 6 runs (95 atoms): 1,310 to 1,797 s each on 4 vCPUs (AMD EPYC).", "r²SCAN relaxation of the glass in the DFT code, 6 runs (95 atoms): 314 to 618 s each on 16 vCPUs (AMD EPYC, Intel Xeon).", "levels of the glass in the DFT code, once with HSE06 and twice with dielectric-dependent PBE0, 6 runs (95 atoms): 247 to 301 s each on 16 vCPUs (AMD EPYC).", "melt and quench of the insulator on the channel with PET-MAD, 10 runs (277 atoms): 703 to 1,420 s each on 16 vCPUs (AMD EPYC, Intel Xeon).", "r²SCAN relaxation of the stack in the DFT code, 10 runs (367 atoms): 525 to 2,185 s each on 16 vCPUs (AMD EPYC, Intel Xeon)."]}